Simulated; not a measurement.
{"formula": "CaY2Cu3", "space_group": "P4/mmm", "property": "surface energy and work function", "of": {"face": "(0 0 1)", "terminations": ["Cu, with Y at 1.56 Å beneath it as cut", "Ca, with Cu at 1.95 Å beneath it as cut"]}, "method": {"name": "r²SCAN on a slab", "program": "dft", "known_error": "In our r²SCAN tests, work functions were 0.2 eV too low on average and up to 0.7 (37 faces of 16 crystals), and five elements' mean surface energies within 21% of measurement; compounds' are untested."}, "notes": ["The surface stress is rough: in our test on one face of a metal, it went from 0.8 to 1.9 N/m with the mesh and the thickness.", "The cut breaks 32.9 Ca–Cu (3.14 Å) and 8.2 Ca–Y (3.52 Å) bonds per nm², for the two new faces together.", "The slab's two sides differ, so its energy and stress are their means, and any pair of numbers is in the order of the terminations.", "The slab is bare and stoichiometric. A learned potential (PET-OMat) chose its cut and starting positions, from which r²SCAN relaxed it, with its middle held. A reconstruction may have been missed, and no other thickness was tried."], "values": {"mean_surface_energy_J_per_m2": 1.1, "work_function_eV": [4.25, 3.26], "mean_tensile_surface_stress_averaged_over_directions_N_per_m": 0.2, "outer_atoms_move_out_from_slab_middle_A": [{"Cu": -0.06}, {"Ca": -0.09}]}, "structure": {"cell": {"a": 3.485, "c": 10.494}, "sites": [["Ca", "1a", 0, 0, 0], ["Y", "2g", 0, 0, 0.335], ["Cu", "1d", 0.5, 0.5, 0.5], ["Cu", "2h", 0.5, 0.5, 0.186]], "relaxed_in": "r²SCAN", "starting_structure": "a calculated one from the Alexandria database", "slab": {"atoms": 6, "thickness_A": 10.5, "surface_cell": {"a": 3.48, "b": 3.48, "gamma": 90.0}}}, "ground_state": {"method": "r²SCAN", "program": "dft", "energy_above_hull_meV_per_atom": 51, "magnetic_order": "none"}, "notes_on_the_results": {"notes": ["Another cut of this face gives 1.01 J/m²."]}, "run_times": {"this_property": ["The learned potential PET-OMat, first guess at the structure, which DFT may not use (6 atoms): 6 s on 4 vCPUs (AMD EPYC).", "The learned potential PET-OMat, screening and relaxations of candidate slabs, 3 runs (at most 112 atoms): from 32 s (1 face) to 3.8 min (14 faces) on 16 vCPUs, summing to 5.3 min.", "r²SCAN relaxation in a fixed cell, 4 runs (cell with vacuum): from 13 s (12 atoms, 64 k-points, 4 steps) to 2.0 min (48 atoms, 22 k-points, 6 steps) on 16 vCPUs (Intel Xeon), summing to 5.0 min.", "r²SCAN relaxation in a fixed cell (6 atoms, 121 k-points, cell with vacuum, 3 steps): 16 s on 4 vCPUs (Intel Xeon).", "r²SCAN single point, 5 runs: from 17 s (12 atoms, 847 k-points) to 1.8 min (48 atoms, 48 k-points, cell with vacuum) on 16 vCPUs (Intel Xeon), summing to 5.3 min.", "r²SCAN single point, 5 runs: from 14 s (6 atoms, 1,792 k-points) to 84 s (6 atoms, 1,728 k-points) on 4 vCPUs (Intel Xeon), summing to 3.7 min.", "Together these used 4.4 vCPU-hours.", "These runs were for 5 cuts of its faces together."]}}